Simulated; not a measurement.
{"material": "amorphous Ga₂Si₂O₇ on GaN", "family": "amorphous insulators on GaN and silicon carbide", "design": {"channel": "GaN", "host": "Ga", "guest": "Si", "share": 0.5, "nitrogen": 0}, "what": "one periodic stack of amorphous Ga₂Si₂O₇ and GaN(0001), with two interfaces", "formula": "Ga142H18N120O86Si22", "method": "Quenched from the melt with the learned potential PET-MAD, and partly relaxed in r²SCAN with the channel's inner planes held. The barriers use this stack's line-up, HSE06 edges for the channel, and dielectric-dependent PBE0 edges for the vibrating glass. The channel is two mirrored halves, whose backs are capped with hydrogen and face each other across a gap.", "check_against_measurements": {"summary": "Barriers for holes were compared with 18 photoemission values from three groups, mostly of simple oxides on GaN. A change of insulator within one group's values was 0.63 eV off, against 1.03 eV for predicting no change, but among the metal oxides alone it was hardly better than predicting no change. Barriers for electrons failed the same check (1.6 eV off, no better than no change), and oxynitrides, the interface's own dipole and the other properties are unchecked.", "properties": {"barrier for holes": {"bar": "missed, with an error in a change of 0.63 eV, where 0.5 was allowed and predicting no change gives 1.03", "least_change_taken_as_resolved": "0.65 eV"}}, "failed": {"barrier for electrons": "an error in a change of 1.63 eV, against a bar of 0.50 and 1.60 for predicting no change"}}, "known_limit": "Against 12 measured cases on GaN and SiC, ten of this method's conduction edges were within about 0.8 eV, as often high as low. MgO's was about 3 eV too low, and that of an oxide of Al and Ti 1.5 eV too high. So a change in the barrier for electrons between insulators was no better than predicting none.", "caveats": ["By our own rule, a cell is partly crystallised if its cations' strongest Bragg peak is over half a perfect crystal's. Glassy ones have 0.15 to 0.4 of it, and some lie between.", "The hybrid's gaps of these glasses can miss those of real films by about 2 eV either way. Silica's is 9.9 eV against a measured 8.9 (Afanas'ev and Stesmans, 2000), and MgO's barriers on GaN are 2.3 eV for holes and 0.1 for electrons, against a measured 1.2 and 2.8 (Supardan and colleagues, 2019)."], "against_photoemission": "This very pair wasn't compared. In the check's Ga₂O₃ on GaN, the insulator's conduction edge over the channel's valence edge is 0.38 eV below one group's measured value, and the barrier for holes is within 0.1 eV of one group's measured value. In the check's SiO₂ on GaN, the barrier for holes is within 0.1 eV of the median of 2 series of measurements (whose values span 1.2 eV). This design may miss by another amount.", "quench_ps": 14.4, "partly_crystallised": false, "strongest_bragg_peak_of_the_cations": 0.162, "barriers_ev": {"electrons": 1.849, "holes": 1.834}, "r2scan_gap_at_one_k_point_ev": 2.22, "largest_force_left_ev_angstrom": 0.115, "structure_from_learned_potential": {"lattice_angstrom": [[9.567, 5.524, 0.0], [-9.567, 5.524, 0.0], [0.0, 0.0, 48.205]], "sites_fractional": [["Ga", 0.0046, 0.5002, 0.5813], ["Ga", 0.1635, 0.8268, 0.5815], ["Ga", 0.9982, 0.9956, 0.5801], ["Ga", 0.1681, 0.3315, 0.5829], ["Ga", 0.3367, 0.6667, 0.5811], ["Ga", 0.3279, 0.1587, 0.5832], ["Ga", 0.4944, 0.4934, 0.585], ["Ga", 0.6695, 0.8365, 0.5817], ["Ga", 0.5019, 0.0001, 0.5827], ["Ga", 0.6714, 0.3464, 0.5812], ["Ga", 0.8233, 0.6452, 0.5816], ["Ga", 0.8393, 0.1694, 0.5828], ["N", 0.1696, 0.6661, 0.5682], ["N", 0.3324, 0.9932, 0.569], ["N", 0.1641, 0.1627, 0.5684], ["N", 0.3343, 0.4992, 0.5686], ["N", 0.5057, 0.8354, 0.5685], ["N", 0.4955, 0.3284, 0.5696], ["N", 0.6643, 0.6648, 0.5715], ["N", 0.8323, 0.9988, 0.5683], ["N", 0.6708, 0.1733, 0.5708], ["N", 0.8417, 0.4975, 0.5654], ["N", 0.9922, 0.823, 0.5694], ["N", 0.0036, 0.3341, 0.5689], ["Ga", 0.1669, 0.6664, 0.528], ["Ga", 0.3334, 0.9993, 0.5285], ["Ga", 0.167, 0.167, 0.5282], ["Ga", 0.3334, 0.4996, 0.5286], ["Ga", 0.5006, 0.8337, 0.5281], ["Ga", 0.4988, 0.3326, 0.5288], ["Ga", 0.6656, 0.666, 0.529], ["Ga", 0.833, 0.0, 0.5279], ["Ga", 0.6677, 0.1681, 0.5291], ["Ga", 0.8347, 0.4997, 0.5265], ["Ga", 0.9989, 0.8315, 0.5283], ["Ga", 0.001, 0.3338, 0.5285], ["N", 0.0, 0.5, 0.5149], ["N", 0.1667, 0.8333, 0.5149], ["N", 0.0, 0.0, 0.5149], ["N", 0.1667, 0.3333, 0.5149], ["N", 0.3333, 0.6667, 0.5149], ["N", 0.3333, 0.1667, 0.5149], ["N", 0.5, 0.5, 0.5149], ["N", 0.6667, 0.8333, 0.5149], ["N", 0.5, 0.0, 0.5149], ["N", 0.6667, 0.3333, 0.5149], ["N", 0.8333, 0.6667, 0.5149], ["N", 0.8333, 0.1667, 0.5149], ["Ga", 0.0, 0.5, 0.4743], ["Ga", 0.1667, 0.8333, 0.4743], ["Ga", 0.0, 0.0, 0.4743], ["Ga", 0.1667, 0.3333, 0.4743], ["Ga", 0.3333, 0.6667, 0.4743], ["Ga", 0.3333, 0.1667, 0.4743], ["Ga", 0.5, 0.5, 0.4743], ["Ga", 0.6667, 0.8333, 0.4743], ["Ga", 0.5, 0.0, 0.4743], ["Ga", 0.6667, 0.3333, 0.4743], ["Ga", 0.8333, 0.6667, 0.4743], ["Ga", 0.8333, 0.1667, 0.4743], ["N", 0.1667, 0.6667, 0.461], ["N", 0.3333, 1.0, 0.461], ["N", 0.1667, 0.1667, 0.461], ["N", 0.3333, 0.5, 0.461], ["N", 0.5, 0.8333, 0.461], ["N", 0.5, 0.3333, 0.461], ["N", 0.6667, 0.6667, 0.461], ["N", 0.8333, 1.0, 0.461], ["N", 0.6667, 0.1667, 0.461], ["N", 0.8333, 0.5, 0.461], ["N", 0.0, 0.8333, 0.461], ["N", 1.0, 0.3333, 0.461], ["Ga", 0.1667, 0.6667, 0.4204], ["Ga", 0.3333, 1.0, 0.4204], ["Ga", 0.1667, 0.1667, 0.4204], ["Ga", 0.3333, 0.5, 0.4204], ["Ga", 0.5, 0.8333, 0.4204], ["Ga", 0.5, 0.3333, 0.4204], ["Ga", 0.6667, 0.6667, 0.4204], ["Ga", 0.8333, 1.0, 0.4204], ["Ga", 0.6667, 0.1667, 0.4204], ["Ga", 0.8333, 0.5, 0.4204], ["Ga", 0.0, 0.8333, 0.4204], ["Ga", 1.0, 0.3333, 0.4204], ["N", 0.0, 0.5, 0.4071], ["N", 0.1667, 0.8333, 0.4071], ["N", 0.0, 0.0, 0.4071], ["N", 0.1667, 0.3333, 0.4071], ["N", 0.3333, 0.6667, 0.4071], ["N", 0.3333, 0.1667, 0.4071], ["N", 0.5, 0.5, 0.4071], ["N", 0.6667, 0.8333, 0.4071], ["N", 0.5, 0.0, 0.4071], ["N", 0.6667, 0.3333, 0.4071], ["N", 0.8333, 0.6667, 0.4071], ["N", 0.8333, 0.1667, 0.4071], ["Ga", 0.0, 0.5, 0.3665], ["Ga", 0.1667, 0.8333, 0.3665], ["Ga", 0.0, 0.0, 0.3665], ["Ga", 0.1667, 0.3333, 0.3665], ["Ga", 0.3333, 0.6667, 0.3665], ["Ga", 0.3333, 0.1667, 0.3665], ["Ga", 0.5, 0.5, 0.3665], ["Ga", 0.6667, 0.8333, 0.3665], ["Ga", 0.5, 0.0, 0.3665], ["Ga", 0.6667, 0.3333, 0.3665], ["Ga", 0.8333, 0.6667, 0.3665], ["Ga", 0.8333, 0.1667, 0.3665], ["N", 0.1667, 0.6667, 0.3533], ["N", 0.3333, 1.0, 0.3533], ["N", 0.1667, 0.1667, 0.3533], ["N", 0.3333, 0.5, 0.3533], ["N", 0.5, 0.8333, 0.3533], ["N", 0.5, 0.3333, 0.3533], ["N", 0.6667, 0.6667, 0.3533], ["N", 0.8333, 1.0, 0.3533], ["N", 0.6667, 0.1667, 0.3533], ["N", 0.8333, 0.5, 0.3533], ["N", 0.0, 0.8333, 0.3533], ["N", 1.0, 0.3333, 0.3533], ["H", 0.3333, 1.0, 0.3321], ["H", 0.1667, 0.1667, 0.3321], ["H", 0.3333, 0.5, 0.3321], ["H", 0.5, 0.8333, 0.3321], ["H", 0.6667, 0.6667, 0.3321], ["H", 0.6667, 0.1667, 0.3321], ["H", 0.8333, 0.5, 0.3321], ["H", 0.0, 0.8333, 0.3321], ["H", 1.0, 0.3333, 0.3321], ["Ga", 0.0041, 0.4983, 0.9994], ["Ga", 0.1737, 0.8395, 0.0035], ["Ga", 0.9987, 0.997, 0.0012], ["Ga", 0.1662, 0.3311, 0.0017], ["Ga", 0.3353, 0.6666, 0.0025], ["Ga", 0.3375, 0.1699, 0.0017], ["Ga", 0.5022, 0.5014, 0.0011], ["Ga", 0.6663, 0.8342, 0.0001], ["Ga", 0.501, 0.0017, 0.9985], ["Ga", 0.6692, 0.3395, 0.9967], ["Ga", 0.8397, 0.6637, 0.0014], ["Ga", 0.8316, 0.1577, 0.9975], ["N", 0.1692, 0.6689, 0.0135], ["N", 0.3385, 0.0039, 0.0151], ["N", 0.1661, 0.1636, 0.0132], ["N", 0.3355, 0.4996, 0.0147], ["N", 0.5006, 0.836, 0.0134], ["N", 0.5042, 0.3374, 0.0134], ["N", 0.6725, 0.6672, 0.0128], ["N", 0.8337, 0.9947, 0.0142], ["N", 0.6679, 0.1703, 0.0107], ["N", 0.8383, 0.4974, 0.0132], ["N", 0.0033, 0.8341, 0.0145], ["N", 0.9955, 0.3275, 0.0131], ["Ga", 0.1664, 0.6662, 0.0543], ["Ga", 0.3351, 0.0009, 0.0547], ["Ga", 0.1665, 0.166, 0.054], ["Ga", 0.3339, 0.4997, 0.0546], ["Ga", 0.5005, 0.8347, 0.0539], ["Ga", 0.5017, 0.3342, 0.0538], ["Ga", 0.6677, 0.6672, 0.0537], ["Ga", 0.8332, 0.9997, 0.0541], ["Ga", 0.6672, 0.1678, 0.0522], ["Ga", 0.8336, 0.4986, 0.0535], ["Ga", 0.0, 0.8336, 0.0546], ["Ga", 0.9982, 0.3318, 0.0534], ["N", 0.0, 0.5, 0.0672], ["N", 0.1667, 0.8333, 0.0672], ["N", 0.0, 0.0, 0.0672], ["N", 0.1667, 0.3333, 0.0672], ["N", 0.3333, 0.6667, 0.0672], ["N", 0.3333, 0.1667, 0.0672], ["N", 0.5, 0.5, 0.0672], ["N", 0.6667, 0.8333, 0.0672], ["N", 0.5, 0.0, 0.0672], ["N", 0.6667, 0.3333, 0.0672], ["N", 0.8333, 0.6667, 0.0672], ["N", 0.8333, 0.1667, 0.0672], ["Ga", 0.0, 0.5, 0.1078], ["Ga", 0.1667, 0.8333, 0.1078], ["Ga", 0.0, 0.0, 0.1078], ["Ga", 0.1667, 0.3333, 0.1078], ["Ga", 0.3333, 0.6667, 0.1078], ["Ga", 0.3333, 0.1667, 0.1078], ["Ga", 0.5, 0.5, 0.1078], ["Ga", 0.6667, 0.8333, 0.1078], ["Ga", 0.5, 0.0, 0.1078], ["Ga", 0.6667, 0.3333, 0.1078], ["Ga", 0.8333, 0.6667, 0.1078], ["Ga", 0.8333, 0.1667, 0.1078], ["N", 0.1667, 0.6667, 0.121], ["N", 0.3333, 1.0, 0.121], ["N", 0.1667, 0.1667, 0.121], ["N", 0.3333, 0.5, 0.121], ["N", 0.5, 0.8333, 0.121], ["N", 0.5, 0.3333, 0.121], ["N", 0.6667, 0.6667, 0.121], ["N", 0.8333, 1.0, 0.121], ["N", 0.6667, 0.1667, 0.121], ["N", 0.8333, 0.5, 0.121], ["N", 0.0, 0.8333, 0.121], ["N", 1.0, 0.3333, 0.121], ["Ga", 0.1667, 0.6667, 0.1616], ["Ga", 0.3333, 1.0, 0.1616], ["Ga", 0.1667, 0.1667, 0.1616], ["Ga", 0.3333, 0.5, 0.1616], ["Ga", 0.5, 0.8333, 0.1616], ["Ga", 0.5, 0.3333, 0.1616], ["Ga", 0.6667, 0.6667, 0.1616], ["Ga", 0.8333, 1.0, 0.1616], ["Ga", 0.6667, 0.1667, 0.1616], ["Ga", 0.8333, 0.5, 0.1616], ["Ga", 0.0, 0.8333, 0.1616], ["Ga", 1.0, 0.3333, 0.1616], ["N", 0.0, 0.5, 0.1749], ["N", 0.1667, 0.8333, 0.1749], ["N", 0.0, 0.0, 0.1749], ["N", 0.1667, 0.3333, 0.1749], ["N", 0.3333, 0.6667, 0.1749], ["N", 0.3333, 0.1667, 0.1749], ["N", 0.5, 0.5, 0.1749], ["N", 0.6667, 0.8333, 0.1749], ["N", 0.5, 0.0, 0.1749], ["N", 0.6667, 0.3333, 0.1749], ["N", 0.8333, 0.6667, 0.1749], ["N", 0.8333, 0.1667, 0.1749], ["Ga", 0.0, 0.5, 0.2155], ["Ga", 0.1667, 0.8333, 0.2155], ["Ga", 0.0, 0.0, 0.2155], ["Ga", 0.1667, 0.3333, 0.2155], ["Ga", 0.3333, 0.6667, 0.2155], ["Ga", 0.3333, 0.1667, 0.2155], ["Ga", 0.5, 0.5, 0.2155], ["Ga", 0.6667, 0.8333, 0.2155], ["Ga", 0.5, 0.0, 0.2155], ["Ga", 0.6667, 0.3333, 0.2155], ["Ga", 0.8333, 0.6667, 0.2155], ["Ga", 0.8333, 0.1667, 0.2155], ["N", 0.1667, 0.6667, 0.2288], ["N", 0.3333, 1.0, 0.2288], ["N", 0.1667, 0.1667, 0.2288], ["N", 0.3333, 0.5, 0.2288], ["N", 0.5, 0.8333, 0.2288], ["N", 0.5, 0.3333, 0.2288], ["N", 0.6667, 0.6667, 0.2288], ["N", 0.8333, 1.0, 0.2288], ["N", 0.6667, 0.1667, 0.2288], ["N", 0.8333, 0.5, 0.2288], ["N", 0.0, 0.8333, 0.2288], ["N", 1.0, 0.3333, 0.2288], ["H", 0.3333, 1.0, 0.2499], ["H", 0.1667, 0.1667, 0.2499], ["H", 0.3333, 0.5, 0.2499], ["H", 0.5, 0.8333, 0.2499], ["H", 0.6667, 0.6667, 0.2499], ["H", 0.6667, 0.1667, 0.2499], ["H", 0.8333, 0.5, 0.2499], ["H", 0.0, 0.8333, 0.2499], ["H", 1.0, 0.3333, 0.2499], ["O", 0.0068, 0.3333, 0.8764], ["O", 0.2584, 0.4049, 0.7128], ["O", 0.0804, 0.3867, 0.7945], ["O", 0.1124, 0.8036, 0.6202], ["O", 0.3126, 0.3102, 0.6647], ["O", 0.7093, 0.9038, 0.6281], ["Ga", 0.7555, 0.8771, 0.732], ["O", 0.0344, 0.7536, 0.7277], ["O", 0.895, 0.7145, 0.7798], ["O", 0.1675, 0.3469, 0.9645], ["Ga", 0.5203, 0.5028, 0.7994], ["O", 0.0224, 0.7872, 0.9202], ["O", 0.1885, 0.6858, 0.6585], ["O", 0.9189, 0.6217, 0.6583], ["O", 0.2333, 0.6519, 0.8199], ["O", 0.3871, 0.7728, 0.866], ["O", 0.4742, 0.8228, 0.6628], ["Si", 0.2511, 0.6401, 0.8527], ["O", 0.9502, 0.1343, 0.9153], ["Ga", 0.0407, 0.0283, 0.7568], ["O", 0.2958, 0.5194, 0.8641], ["O", 0.6168, 0.7946, 0.9633], ["O", 0.9807, 0.9782, 0.6192], ["O", 0.326, 0.6709, 0.7035], ["Si", 0.173, 0.4819, 0.9508], ["O", 0.7293, 0.5932, 0.9163], ["O", 0.3617, 0.1451, 0.8064], ["Ga", 0.8689, 0.151, 0.8866], ["O", 0.622, 0.9169, 0.7242], ["Si", 0.7413, 0.2366, 0.8433], ["O", 0.2974, 0.116, 0.6194], ["Ga", 0.8446, 0.9916, 0.9392], ["O", 0.7692, 0.2508, 0.7044], ["O", 0.5023, 0.5229, 0.9615], ["Si", 0.9684, 0.8275, 0.8469], ["Si", 0.9151, 0.3489, 0.7916], ["O", 0.1786, 0.1968, 0.7714], ["O", 0.6679, 0.2968, 0.6583], ["O", 0.9196, 0.493, 0.7978], ["O", 0.7844, 0.8532, 0.9129], ["Ga", 0.3676, 0.0803, 0.7119], ["O", 0.9157, 0.4704, 0.9085], ["O", 0.7739, 0.4681, 0.7362], ["O", 0.0669, 0.4803, 0.7217], ["O", 0.4754, 0.658, 0.9176], ["O", 0.8746, 0.7354, 0.8728], ["Si", 0.3291, 0.6816, 0.6504], ["O", 0.2987, 0.5831, 0.7535], ["Ga", 0.349, 0.1848, 0.7705], ["Ga", 0.7792, 0.4626, 0.6437], ["Ga", 0.1488, 0.9811, 0.636], ["O", 0.3237, 0.0373, 0.9175], ["O", 0.6258, 0.6825, 0.8721], ["Ga", 0.3558, 0.1931, 0.8998], ["O", 0.9117, 0.686, 0.9649], ["O", 0.8232, 0.2357, 0.8157], ["Si", 0.4653, 0.2368, 0.8308], ["O", 0.499, 0.0692, 0.6907], ["Ga", 0.4684, 0.679, 0.8807], ["O", 0.977, 0.954, 0.961], ["Ga", 0.4542, 0.8536, 0.7084], ["Ga", 0.1851, 0.3024, 0.8012], ["Si", 0.3338, 0.3293, 0.698], ["Ga", 0.8577, 0.66, 0.7403], ["Si", 0.1729, 0.8329, 0.7463], ["O", 0.9357, 0.0573, 0.6666], ["O", 0.0532, 0.7653, 0.8317], ["Ga", 0.0524, 0.0333, 0.6902], ["O", 0.1013, 0.5954, 0.8674], ["Si", 0.3411, 0.0278, 0.9504], ["O", 0.526, 0.999, 0.6198], ["Ga", 0.8827, 0.3734, 0.7296], ["Si", 0.7511, 0.7213, 0.8936], ["Si", 0.6621, 0.1807, 0.6799], ["Si", 0.8113, 0.7905, 0.7933], ["Ga", 0.1856, 0.38, 0.8894], ["O", 0.8574, 0.2809, 0.7621], ["O", 0.0782, 0.9785, 0.8608], ["O", 0.6888, 0.403, 0.9606], ["O", 0.8564, 0.9251, 0.7717], ["Si", 0.0567, 0.6594, 0.6399], ["O", 0.4643, 0.1817, 0.7428], ["O", 0.187, 0.3359, 0.6201], ["O", 0.0558, 0.5162, 0.9624], ["O", 0.1398, 0.2102, 0.8335], ["Si", 0.5939, 0.9469, 0.6423], ["O", 0.3499, 0.17, 0.8585], ["Ga", 0.5836, 0.4419, 0.9377], ["O", 0.5287, 0.4015, 0.8287], ["O", 0.693, 0.0694, 0.6634], ["O", 0.6471, 0.6857, 0.7949], ["O", 0.954, 0.0055, 0.7229], ["O", 0.191, 0.4824, 0.9184], ["O", 0.3597, 0.1692, 0.9642], ["O", 0.8261, 0.3916, 0.8577], ["O", 0.4699, 0.3649, 0.9094], ["O", 0.1722, 0.7422, 0.7728], ["O", 0.3135, 0.8983, 0.7259], ["O", 0.3421, 0.4769, 0.8032], ["Si", 0.2322, 0.5341, 0.7227], ["O", 0.7295, 0.7042, 0.73], ["Ga", 0.2504, 0.5717, 0.7886], ["O", 0.2, 0.2198, 0.887], ["Si", 0.8839, 0.0361, 0.6352], ["O", 0.4939, 0.3878, 0.7694], ["O", 0.4662, 0.4794, 0.6221], ["O", 0.7304, 0.1163, 0.8647], ["O", 0.4478, 0.9808, 0.9617], ["O", 0.9954, 0.5232, 0.6192], ["Si", 0.4885, 0.659, 0.9497], ["Ga", 0.0314, 0.6791, 0.7991], ["Ga", 0.5805, 0.3797, 0.7371], ["O", 0.3216, 0.5376, 0.6579], ["O", 0.4953, 0.3896, 0.7057], ["O", 0.3511, 0.705, 0.6175], ["O", 0.8769, 0.8543, 0.8235], ["O", 0.8877, 0.1645, 0.6189], ["O", 0.5821, 0.1959, 0.838], ["O", 0.1265, 0.9444, 0.6721], ["Ga", 0.8954, 0.598, 0.9268], ["O", 0.7893, 0.079, 0.9636], ["O", 0.1813, 0.8964, 0.9642], ["Si", 0.9621, 0.4579, 0.8776], ["O", 0.2463, 0.158, 0.7079], ["Si", 0.1844, 0.14, 0.8566], ["Si", 0.3227, 0.4139, 0.6395], ["Si", 0.0225, 0.8396, 0.9507], ["O", 0.332, 0.6265, 0.9631], ["O", 0.1806, 0.9794, 0.7579], ["O", 0.72, 0.4891, 0.6103]]}, "structure_after_r2scan": {"lattice_angstrom": [[9.567, 5.524, 0.0], [-9.567, 5.524, 0.0], [0.0, 0.0, 48.205]], "sites_fractional": [["Ga", 0.0019, 0.5012, 0.5811], ["Ga", 0.1626, 0.8292, 0.5817], ["Ga", 0.9961, 0.9971, 0.5806], ["Ga", 0.1664, 0.3332, 0.5828], ["Ga", 0.3352, 0.6676, 0.581], ["Ga", 0.3263, 0.1601, 0.5833], ["Ga", 0.4924, 0.4931, 0.5851], ["Ga", 0.6663, 0.8363, 0.581], ["Ga", 0.5005, 0.0014, 0.583], ["Ga", 0.6702, 0.349, 0.5812], ["Ga", 0.822, 0.6476, 0.5814], ["Ga", 0.837, 0.1704, 0.5828], ["N", 0.168, 0.6675, 0.5684], ["N", 0.3313, 0.9949, 0.5691], ["N", 0.162, 0.1642, 0.5684], ["N", 0.3334, 0.5004, 0.5685], ["N", 0.5034, 0.8368, 0.5683], ["N", 0.4941, 0.329, 0.5695], ["N", 0.6614, 0.6649, 0.571], ["N", 0.8304, 0.9995, 0.5683], ["N", 0.6691, 0.1746, 0.5709], ["N", 0.84, 0.4988, 0.5652], ["N", 0.9913, 0.8251, 0.5695], ["N", 0.0017, 0.3353, 0.5689], ["Ga", 0.1667, 0.6667, 0.5281], ["Ga", 0.3333, 0.9996, 0.5287], ["Ga", 0.1668, 0.1673, 0.5284], ["Ga", 0.3334, 0.4997, 0.5286], ["Ga", 0.5003, 0.834, 0.5281], ["Ga", 0.4985, 0.3325, 0.5289], ["Ga", 0.6652, 0.6659, 0.5289], ["Ga", 0.833, 0.0002, 0.5279], ["Ga", 0.6674, 0.1683, 0.5293], ["Ga", 0.8345, 0.4997, 0.5264], ["Ga", 0.9987, 0.8318, 0.5285], ["Ga", 0.0008, 0.334, 0.5285], ["N", 0.0, 0.5, 0.5149], ["N", 0.1667, 0.8333, 0.5149], ["N", 0.0, 0.0, 0.5149], ["N", 0.1667, 0.3333, 0.5149], ["N", 0.3333, 0.6667, 0.5149], ["N", 0.3333, 0.1667, 0.5149], ["N", 0.5, 0.5, 0.5149], ["N", 0.6667, 0.8333, 0.5149], ["N", 0.5, 0.0, 0.5149], ["N", 0.6667, 0.3333, 0.5149], ["N", 0.8333, 0.6667, 0.5149], ["N", 0.8333, 0.1667, 0.5149], ["Ga", 0.0, 0.5, 0.4743], ["Ga", 0.1667, 0.8333, 0.4743], ["Ga", 0.0, 0.0, 0.4743], ["Ga", 0.1667, 0.3333, 0.4743], ["Ga", 0.3333, 0.6667, 0.4743], ["Ga", 0.3333, 0.1667, 0.4743], ["Ga", 0.5, 0.5, 0.4743], ["Ga", 0.6667, 0.8333, 0.4743], ["Ga", 0.5, 0.0, 0.4743], ["Ga", 0.6667, 0.3333, 0.4743], ["Ga", 0.8333, 0.6667, 0.4743], ["Ga", 0.8333, 0.1667, 0.4743], ["N", 0.1667, 0.6667, 0.461], ["N", 0.3333, 1.0, 0.461], ["N", 0.1667, 0.1667, 0.461], ["N", 0.3333, 0.5, 0.461], ["N", 0.5, 0.8333, 0.461], ["N", 0.5, 0.3333, 0.461], ["N", 0.6667, 0.6667, 0.461], ["N", 0.8333, 1.0, 0.461], ["N", 0.6667, 0.1667, 0.461], ["N", 0.8333, 0.5, 0.461], ["N", 0.0, 0.8333, 0.461], ["N", 1.0, 0.3333, 0.461], ["Ga", 0.1667, 0.6667, 0.4204], ["Ga", 0.3333, 1.0, 0.4204], ["Ga", 0.1667, 0.1667, 0.4204], ["Ga", 0.3333, 0.5, 0.4204], ["Ga", 0.5, 0.8333, 0.4204], ["Ga", 0.5, 0.3333, 0.4204], ["Ga", 0.6667, 0.6667, 0.4204], ["Ga", 0.8333, 1.0, 0.4204], ["Ga", 0.6667, 0.1667, 0.4204], ["Ga", 0.8333, 0.5, 0.4204], ["Ga", 0.0, 0.8333, 0.4204], ["Ga", 1.0, 0.3333, 0.4204], ["N", 0.0, 0.5, 0.4071], ["N", 0.1667, 0.8333, 0.4071], ["N", 0.0, 0.0, 0.4071], ["N", 0.1667, 0.3333, 0.4071], ["N", 0.3333, 0.6667, 0.4071], ["N", 0.3333, 0.1667, 0.4071], ["N", 0.5, 0.5, 0.4071], ["N", 0.6667, 0.8333, 0.4071], ["N", 0.5, 0.0, 0.4071], ["N", 0.6667, 0.3333, 0.4071], ["N", 0.8333, 0.6667, 0.4071], ["N", 0.8333, 0.1667, 0.4071], ["Ga", 0.0, 0.5, 0.3665], ["Ga", 0.1667, 0.8333, 0.3665], ["Ga", 0.0, 0.0, 0.3665], ["Ga", 0.1667, 0.3333, 0.3665], ["Ga", 0.3333, 0.6667, 0.3665], ["Ga", 0.3333, 0.1667, 0.3665], ["Ga", 0.5, 0.5, 0.3665], ["Ga", 0.6667, 0.8333, 0.3665], ["Ga", 0.5, 0.0, 0.3665], ["Ga", 0.6667, 0.3333, 0.3665], ["Ga", 0.8333, 0.6667, 0.3665], ["Ga", 0.8333, 0.1667, 0.3665], ["N", 0.1667, 0.6667, 0.3533], ["N", 0.3333, 1.0, 0.3533], ["N", 0.1667, 0.1667, 0.3533], ["N", 0.3333, 0.5, 0.3533], ["N", 0.5, 0.8333, 0.3533], ["N", 0.5, 0.3333, 0.3533], ["N", 0.6667, 0.6667, 0.3533], ["N", 0.8333, 1.0, 0.3533], ["N", 0.6667, 0.1667, 0.3533], ["N", 0.8333, 0.5, 0.3533], ["N", 0.0, 0.8333, 0.3533], ["N", 1.0, 0.3333, 0.3533], ["H", 0.3333, 1.0, 0.3321], ["H", 0.1667, 0.1667, 0.3321], ["H", 0.3333, 0.5, 0.3321], ["H", 0.5, 0.8333, 0.3321], ["H", 0.6667, 0.6667, 0.3321], ["H", 0.6667, 0.1667, 0.3321], ["H", 0.8333, 0.5, 0.3321], ["H", 0.0, 0.8333, 0.3321], ["H", 1.0, 0.3333, 0.3321], ["Ga", 0.0022, 0.4992, 0.9995], ["Ga", 0.1719, 0.841, 0.0032], ["Ga", 0.9967, 0.9991, 0.001], ["Ga", 0.165, 0.3329, 0.0012], ["Ga", 0.3334, 0.6681, 0.0023], ["Ga", 0.336, 0.1716, 0.0015], ["Ga", 0.5005, 0.5026, 0.0006], ["Ga", 0.6641, 0.8346, 0.9998], ["Ga", 0.499, 0.0032, 0.9981], ["Ga", 0.6671, 0.3417, 0.9966], ["Ga", 0.8383, 0.665, 0.0005], ["Ga", 0.8294, 0.1597, 0.9976], ["N", 0.1679, 0.6708, 0.0134], ["N", 0.3367, 0.0052, 0.0148], ["N", 0.1646, 0.1655, 0.013], ["N", 0.3345, 0.5014, 0.0144], ["N", 0.4989, 0.8375, 0.0133], ["N", 0.5022, 0.3388, 0.0133], ["N", 0.6712, 0.6681, 0.0125], ["N", 0.8314, 0.9957, 0.014], ["N", 0.666, 0.1719, 0.0107], ["N", 0.837, 0.4996, 0.0129], ["N", 0.0017, 0.8355, 0.0141], ["N", 0.9947, 0.3288, 0.0131], ["Ga", 0.1664, 0.6666, 0.0542], ["Ga", 0.3349, 0.001, 0.0545], ["Ga", 0.1663, 0.1663, 0.0539], ["Ga", 0.3338, 0.4997, 0.0544], ["Ga", 0.5002, 0.8349, 0.0538], ["Ga", 0.5014, 0.3345, 0.0537], ["Ga", 0.6676, 0.6671, 0.0535], ["Ga", 0.8329, 0.9998, 0.054], ["Ga", 0.6668, 0.168, 0.0522], ["Ga", 0.8335, 0.4991, 0.0534], ["Ga", 0.9997, 0.8337, 0.0544], ["Ga", 0.9981, 0.332, 0.0534], ["N", 0.0, 0.5, 0.0672], ["N", 0.1667, 0.8333, 0.0672], ["N", 0.0, 0.0, 0.0672], ["N", 0.1667, 0.3333, 0.0672], ["N", 0.3333, 0.6667, 0.0672], ["N", 0.3333, 0.1667, 0.0672], ["N", 0.5, 0.5, 0.0672], ["N", 0.6667, 0.8333, 0.0672], ["N", 0.5, 0.0, 0.0672], ["N", 0.6667, 0.3333, 0.0672], ["N", 0.8333, 0.6667, 0.0672], ["N", 0.8333, 0.1667, 0.0672], ["Ga", 0.0, 0.5, 0.1078], ["Ga", 0.1667, 0.8333, 0.1078], ["Ga", 0.0, 0.0, 0.1078], ["Ga", 0.1667, 0.3333, 0.1078], ["Ga", 0.3333, 0.6667, 0.1078], ["Ga", 0.3333, 0.1667, 0.1078], ["Ga", 0.5, 0.5, 0.1078], ["Ga", 0.6667, 0.8333, 0.1078], ["Ga", 0.5, 0.0, 0.1078], ["Ga", 0.6667, 0.3333, 0.1078], ["Ga", 0.8333, 0.6667, 0.1078], ["Ga", 0.8333, 0.1667, 0.1078], ["N", 0.1667, 0.6667, 0.121], ["N", 0.3333, 1.0, 0.121], ["N", 0.1667, 0.1667, 0.121], ["N", 0.3333, 0.5, 0.121], ["N", 0.5, 0.8333, 0.121], ["N", 0.5, 0.3333, 0.121], ["N", 0.6667, 0.6667, 0.121], ["N", 0.8333, 1.0, 0.121], ["N", 0.6667, 0.1667, 0.121], ["N", 0.8333, 0.5, 0.121], ["N", 0.0, 0.8333, 0.121], ["N", 1.0, 0.3333, 0.121], ["Ga", 0.1667, 0.6667, 0.1616], ["Ga", 0.3333, 1.0, 0.1616], ["Ga", 0.1667, 0.1667, 0.1616], ["Ga", 0.3333, 0.5, 0.1616], ["Ga", 0.5, 0.8333, 0.1616], ["Ga", 0.5, 0.3333, 0.1616], ["Ga", 0.6667, 0.6667, 0.1616], ["Ga", 0.8333, 1.0, 0.1616], ["Ga", 0.6667, 0.1667, 0.1616], ["Ga", 0.8333, 0.5, 0.1616], ["Ga", 0.0, 0.8333, 0.1616], ["Ga", 1.0, 0.3333, 0.1616], ["N", 0.0, 0.5, 0.1749], ["N", 0.1667, 0.8333, 0.1749], ["N", 0.0, 0.0, 0.1749], ["N", 0.1667, 0.3333, 0.1749], ["N", 0.3333, 0.6667, 0.1749], ["N", 0.3333, 0.1667, 0.1749], ["N", 0.5, 0.5, 0.1749], ["N", 0.6667, 0.8333, 0.1749], ["N", 0.5, 0.0, 0.1749], ["N", 0.6667, 0.3333, 0.1749], ["N", 0.8333, 0.6667, 0.1749], ["N", 0.8333, 0.1667, 0.1749], ["Ga", 0.0, 0.5, 0.2155], ["Ga", 0.1667, 0.8333, 0.2155], ["Ga", 0.0, 0.0, 0.2155], ["Ga", 0.1667, 0.3333, 0.2155], ["Ga", 0.3333, 0.6667, 0.2155], ["Ga", 0.3333, 0.1667, 0.2155], ["Ga", 0.5, 0.5, 0.2155], ["Ga", 0.6667, 0.8333, 0.2155], ["Ga", 0.5, 0.0, 0.2155], ["Ga", 0.6667, 0.3333, 0.2155], ["Ga", 0.8333, 0.6667, 0.2155], ["Ga", 0.8333, 0.1667, 0.2155], ["N", 0.1667, 0.6667, 0.2288], ["N", 0.3333, 1.0, 0.2288], ["N", 0.1667, 0.1667, 0.2288], ["N", 0.3333, 0.5, 0.2288], ["N", 0.5, 0.8333, 0.2288], ["N", 0.5, 0.3333, 0.2288], ["N", 0.6667, 0.6667, 0.2288], ["N", 0.8333, 1.0, 0.2288], ["N", 0.6667, 0.1667, 0.2288], ["N", 0.8333, 0.5, 0.2288], ["N", 0.0, 0.8333, 0.2288], ["N", 1.0, 0.3333, 0.2288], ["H", 0.3333, 1.0, 0.2499], ["H", 0.1667, 0.1667, 0.2499], ["H", 0.3333, 0.5, 0.2499], ["H", 0.5, 0.8333, 0.2499], ["H", 0.6667, 0.6667, 0.2499], ["H", 0.6667, 0.1667, 0.2499], ["H", 0.8333, 0.5, 0.2499], ["H", 0.0, 0.8333, 0.2499], ["H", 1.0, 0.3333, 0.2499], ["O", 0.9944, 0.3385, 0.8763], ["O", 0.2289, 0.3946, 0.7125], ["O", 0.0639, 0.3851, 0.7937], ["O", 0.1142, 0.809, 0.6204], ["O", 0.2913, 0.3032, 0.6649], ["O", 0.7028, 0.907, 0.6297], ["Ga", 0.7431, 0.8799, 0.7328], ["O", 0.0214, 0.7559, 0.7274], ["O", 0.8838, 0.7201, 0.7797], ["O", 0.1671, 0.3501, 0.964], ["Ga", 0.5041, 0.5026, 0.799], ["O", 0.0193, 0.802, 0.9192], ["O", 0.1848, 0.6814, 0.6577], ["O", 0.9188, 0.6316, 0.6579], ["O", 0.2203, 0.6543, 0.8196], ["O", 0.3719, 0.7773, 0.8663], ["O", 0.4668, 0.8235, 0.6637], ["Si", 0.2377, 0.6442, 0.8525], ["O", 0.9454, 0.1431, 0.9145], ["Ga", 0.0271, 0.0289, 0.7568], ["O", 0.2828, 0.524, 0.8639], ["O", 0.6119, 0.7964, 0.9632], ["O", 0.9732, 0.9786, 0.6195], ["O", 0.304, 0.6596, 0.7034], ["Si", 0.1689, 0.4844, 0.9508], ["O", 0.7208, 0.6043, 0.9162], ["O", 0.3475, 0.1443, 0.8059], ["Ga", 0.8564, 0.1577, 0.8868], ["O", 0.6031, 0.9131, 0.7258], ["Si", 0.7268, 0.2379, 0.8432], ["O", 0.2878, 0.1186, 0.6192], ["Ga", 0.8434, 0.0, 0.9386], ["O", 0.7417, 0.263, 0.7036], ["O", 0.4963, 0.5244, 0.961], ["Si", 0.9553, 0.8324, 0.8467], ["Si", 0.8995, 0.3508, 0.7914], ["O", 0.1632, 0.1954, 0.772], ["O", 0.6682, 0.3027, 0.6534], ["O", 0.9089, 0.4973, 0.7975], ["O", 0.7746, 0.8635, 0.9121], ["Ga", 0.355, 0.0823, 0.7107], ["O", 0.9044, 0.4793, 0.9079], ["O", 0.7565, 0.4721, 0.737], ["O", 0.0434, 0.4767, 0.7217], ["O", 0.4678, 0.6587, 0.9174], ["O", 0.8621, 0.7396, 0.8727], ["Si", 0.3284, 0.6819, 0.6503], ["O", 0.2775, 0.5807, 0.7532], ["Ga", 0.3347, 0.1844, 0.77], ["Ga", 0.7841, 0.4731, 0.6421], ["Ga", 0.1422, 0.9844, 0.6366], ["O", 0.3194, 0.0415, 0.9171], ["O", 0.6141, 0.692, 0.8715], ["Ga", 0.35, 0.1969, 0.8992], ["O", 0.9096, 0.6929, 0.9637], ["O", 0.8096, 0.238, 0.8157], ["Si", 0.4502, 0.2361, 0.8304], ["O", 0.4784, 0.0941, 0.6854], ["Ga", 0.4548, 0.6843, 0.8807], ["O", 0.9758, 0.9618, 0.9607], ["Ga", 0.4316, 0.8327, 0.7124], ["Ga", 0.1697, 0.303, 0.8014], ["Si", 0.3132, 0.3268, 0.6982], ["Ga", 0.8443, 0.664, 0.7404], ["Si", 0.1607, 0.8351, 0.7457], ["O", 0.9279, 0.0598, 0.6668], ["O", 0.0413, 0.7722, 0.8313], ["Ga", 0.0416, 0.034, 0.6906], ["O", 0.0868, 0.5995, 0.8666], ["Si", 0.3386, 0.0324, 0.9499], ["O", 0.5186, 0.9968, 0.62], ["Ga", 0.859, 0.374, 0.7298], ["Si", 0.7389, 0.7296, 0.8931], ["Si", 0.6444, 0.19, 0.6777], ["Si", 0.7967, 0.7921, 0.7933], ["Ga", 0.173, 0.3828, 0.8889], ["O", 0.8363, 0.2816, 0.7621], ["O", 0.0617, 0.9841, 0.8607], ["O", 0.6818, 0.4075, 0.9609], ["O", 0.8414, 0.9269, 0.7717], ["Si", 0.0554, 0.6646, 0.6398], ["O", 0.4497, 0.183, 0.7419], ["O", 0.1792, 0.3451, 0.62], ["O", 0.0515, 0.5165, 0.9627], ["O", 0.1304, 0.2195, 0.8346], ["Si", 0.5864, 0.9494, 0.6436], ["O", 0.3364, 0.1696, 0.8582], ["Ga", 0.5798, 0.4461, 0.9372], ["O", 0.5123, 0.4005, 0.8283], ["O", 0.6804, 0.0744, 0.6645], ["O", 0.6329, 0.685, 0.7942], ["O", 0.9397, 0.0047, 0.723], ["O", 0.183, 0.4859, 0.9183], ["O", 0.355, 0.1727, 0.9639], ["O", 0.8108, 0.3932, 0.8576], ["O", 0.4757, 0.3659, 0.9079], ["O", 0.1596, 0.7455, 0.7724], ["O", 0.3037, 0.8992, 0.7254], ["O", 0.3265, 0.4778, 0.8028], ["Si", 0.2068, 0.5247, 0.7229], ["O", 0.7166, 0.7077, 0.7294], ["Ga", 0.2335, 0.5704, 0.7886], ["O", 0.1941, 0.2258, 0.8875], ["Si", 0.8755, 0.0362, 0.6356], ["O", 0.4747, 0.3875, 0.769], ["O", 0.4564, 0.4646, 0.6219], ["O", 0.7169, 0.1187, 0.865], ["O", 0.447, 0.9876, 0.9613], ["O", 0.9865, 0.5271, 0.6189], ["Si", 0.4834, 0.6612, 0.9494], ["Ga", 0.0194, 0.6836, 0.7989], ["Ga", 0.5631, 0.3818, 0.7367], ["O", 0.3283, 0.5416, 0.6581], ["O", 0.4753, 0.3948, 0.706], ["O", 0.3531, 0.7033, 0.6174], ["O", 0.861, 0.8563, 0.8235], ["O", 0.8811, 0.1645, 0.6189], ["O", 0.568, 0.1962, 0.8374], ["O", 0.1174, 0.9457, 0.6725], ["Ga", 0.8903, 0.6136, 0.9247], ["O", 0.7894, 0.0861, 0.9633], ["O", 0.1795, 0.8998, 0.9637], ["Si", 0.9485, 0.4624, 0.877], ["O", 0.2294, 0.1569, 0.7085], ["Si", 0.1727, 0.1445, 0.857], ["Si", 0.315, 0.4116, 0.6397], ["Si", 0.0215, 0.848, 0.9503], ["O", 0.3276, 0.6296, 0.9629], ["O", 0.169, 0.9822, 0.7569], ["O", 0.7186, 0.4997, 0.6093]]}, "definitions": "The barrier for holes is the channel's valence edge less the insulator's, and that for electrons is the insulator's conduction edge less the channel's. By our own rule, the glass's valence edge passes over one filled level for every 20 anions, which in oxides usually puts it 0.2 to 0.7 eV under the highest, and with nitrogen can put it further. Its conduction edge passes over up to as many empty levels that are spread over fewer than ten atoms.", "run_times": ["r²SCAN and HSE06 on the channel's crystal (4 atoms): 11 s on 16 vCPUs (Intel Xeon).", "melt, quench and vibrations of the glass with PET-MAD, 6 runs (121 atoms): 2,472 to 2,570 s each on 4 vCPUs (AMD EPYC).", "r²SCAN relaxation of the glass in the DFT code, 6 runs (121 atoms): 271 to 536 s each on 16 vCPUs (AMD EPYC, Intel Xeon).", "levels of the glass in the DFT code, once with HSE06 and twice with dielectric-dependent PBE0, 6 runs (121 atoms): 306 to 722 s each on 16 vCPUs (AMD EPYC).", "melt and quench of the insulator on the channel with PET-MAD, 10 runs (298 atoms): 1,031 to 2,038 s each on 16 vCPUs (AMD EPYC, Intel Xeon).", "r²SCAN relaxation of the stack in the DFT code, 10 runs (388 atoms): 245 to 901 s each on 16 vCPUs (AMD EPYC, Intel Xeon)."]}